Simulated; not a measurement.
{"formula": "LiV2Se4", "space_group": "C2/m", "property": "electric field gradients and quadrupole couplings", "method": {"name": "r²SCAN", "program": "dft", "known_error": "In our tests on 74 crystals, none a known magnet or with a U, 83 quadrupole couplings lay typically 10% from the measured ones, but small ones can be far off, and in four salts with nearly degenerate d orbitals Fe's Mössbauer splittings were mostly 1.6 to 3 times too large."}, "notes": ["The gradients are for atoms at rest. Vzz is the tensor's principal value of largest size. A coupling is the size of eQVzz/h, for the isotope's tabulated quadrupole moment Q (Stone, IAEA, INDC(NDS)-0833, 2021). A site's number counts its element's sites in the structure's order.", "The gradients are those of the magnetic state, whose order, uneven filling of the orbitals or slight distortion can give a site a gradient or an asymmetry that the structure's symmetry forbids. Where it makes a site's atoms differ, the largest is given. An NQR line leaves out the hyperfine field of that order, which would split it.", "The remaining notes are on the crystal's structure and ground state.", "Without a U, r²SCAN can turn an insulating sulfide or selenide with moments into a metal, as r²SCAN did GaV₄S₈ in our tests, though most such metals had no gap in HSE06 either.", "r²SCAN can give a metal moments that are too large, or that the real one lacks, and can choose the wrong order."], "caution": "Some of these results are doubtful; see the notes after them.", "structure": {"cell": {"a": 14.088, "b": 3.509, "c": 6.229, "beta": 112.93}, "sites": [["Li", "2a", 0, 0, 0], ["V", "4i", 0.2497, 0, 0.2699], ["Se", "4i", 0.1439, 0, 0.8262], ["Se", "4i", 0.3718, 0, 0.6869]], "relaxed_in": "r²SCAN", "starting_structure": "a calculated one from the Alexandria database"}, "values": {"sites": {"Li": {"Vzz_1e21_V_per_m2": -0.05, "asymmetry": 0.89, "isotope": "7Li", "quadrupole_coupling_size_MHz": 0.052, "highest_NQR_line_MHz": 0.029}, "V": {"Vzz_1e21_V_per_m2": 3.01, "asymmetry": 0.87, "Vzz_axis": "along b", "isotope": "51V", "quadrupole_coupling_size_MHz": 3.79, "highest_NQR_line_MHz": 0.746}, "Se1": {"Vzz_1e21_V_per_m2": -7.03, "asymmetry": 0.8}, "Se2": {"Vzz_1e21_V_per_m2": -6.23, "asymmetry": 0.26}}}, "ground_state": {"method": "r²SCAN", "program": "dft", "energy_above_hull_meV_per_atom": 28, "magnetic_order": "ferromagnetic"}, "notes_on_the_results": {"notes": ["By Löwdin's projections, V's d orbitals hold 3.72 electrons, and dxy + dx²−y² − (dxz + dyz)/2 − dz² is +0.15, with z along the axis of Vzz. These counts move charge from anions to cations, so they compare only between sites with like neighbours, and to about 0.03 electron. A positive imbalance makes Vzz more positive, but uneven p orbitals, which aren't counted, often outweigh it.", "At Li, Se1 and Se2, a coarser mesh of k-points may change the gradient by up to a quarter, or by 0.04 × 10²¹ V/m² where it is small.", "Where the asymmetry is near 1, Vzz's sign and axis say little.", "The remaining notes are on the crystal's structure and ground state.", "The crystal lies 28 meV per atom above another structure of this formula, one built by analogy with a form of LiTi₂S₄, in space group C2/m too but with its atoms arranged differently."]}, "run_times": {"this_property": ["r²SCAN single point with electric field gradients, 2 runs (7 atoms, spin-polarised): 57 s (1,440 k-points) and 2.3 min (3,000 k-points) on 16 vCPUs (Intel Xeon).", "r²SCAN single point (7 atoms, 768 k-points, spin-polarised): 62 s on 16 vCPUs (Intel Xeon).", "Together these used 69 vCPU-minutes."]}}